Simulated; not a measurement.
{"formula": "VCrPt6", "space_group": "P-6m2", "property": "plasma frequency and Fermi velocity", "method": {"name": "r²SCAN", "program": "The DFT code and BoltzTraP2 26.3.1", "known_error": "In our tests on 28 metals, its plasma frequencies missed the measured ones by 13% in the median and were mostly too high, most of all in the magnets Fe and FeSn, at 1.7 and 2.6 times the measured."}, "notes": ["BoltzTraP2 interpolated the bands from 1188 irreducible k-points. The sums over the Fermi surface are at 300 K, without spin–orbit coupling. The plasma frequency is Drude's, unscreened. All electrons are taken to have one mean free path λ, which isn't calculated. Correlations that make electrons heavier are left out.", "These are the figures of the magnetic order that is given, and can change much with that order.", "The remaining notes are on the crystal's structure and ground state.", "r²SCAN puts the magnetic metals Cr, Fe and Co too low in energy beside many of their compounds, so one that has been made can seem unstable, most of all where that element is among its competing phases.", "r²SCAN can give a metal moments that are too large, or that the real one lacks, and can choose the wrong order."], "caution": "The crystal's structure or ground state is in some doubt; see the notes after the results.", "structure": {"cell": {"a": 5.495, "c": 4.538}, "sites": [["V", "1a", 0, 0, 0], ["Cr", "1d", "1/3", "2/3", 0.5], ["Pt", "3j", 0.4989, 0.5011, 0], ["Pt", "3k", 0.8353, 0.1647, 0.5]], "relaxed_in": "r²SCAN", "starting_structure": "a calculated one from the Open Quantum Materials Database"}, "values": {"plasma_frequency_eV": 3.27, "rms_fermi_velocity_1e5_m_per_s": 2.11, "resistivity_times_mean_free_path_1e-16_ohm_m2": 11.2, "lowest_plasma_frequency_eV": 2.37, "highest_plasma_frequency_eV": 3.63, "resistivity_times_mean_free_path_along_best_axis_1e-16_ohm_m2": 9.51, "resistivity_times_mean_free_path_along_worst_axis_1e-16_ohm_m2": 17.0, "spin_polarisation_of_current_percent": -3}, "ground_state": {"method": "r²SCAN", "program": "dft", "energy_above_hull_meV_per_atom": 67, "magnetic_order": "ferrimagnetic", "kind_of_order_is_decided_in_this_method": false}, "notes_on_the_results": {"notes": ["The plasma frequency is 3.63 eV in the ab plane and 2.37 along c, with a root mean square of 3.27.", "The resistivity times λ is 9.51 × 10⁻¹⁶ Ω m² in the ab plane and 17.0 along c, with a harmonic mean of 11.2.", "The mean plasma frequency is 2.27 eV for the majority spin and 2.35 eV for the minority spin, which add in squares. In these sums the two spins have 0.88 and 0.49 states per eV and atom, with root-mean-square velocities of 1.83 and 2.54 × 10⁵ m/s. With one relaxation time, the current's spin polarisation is 3%, in favour of the minority spin.", "The remaining notes are on the crystal's structure and ground state.", "The crystal lies 67 meV per atom above another structure of this formula, one from Alexandria in space group P4/mmm.", "The magnetic order is undecided, since the lowest states are too close to rank with confidence.", "In its magnetic order, a distortion shifts atoms by up to 0.01 Å, which is averaged out in the structure that is given."]}, "run_times": {"this_property": ["r²SCAN single point with band energies, 17 runs (16 atoms, 486 k-points, spin-polarised): from 48 s (bands at 36 k-points) to 3.0 min (bands at 297 k-points) on 16 vCPUs, summing to 32 min.", "BoltzTraP2, band interpolation and Boltzmann transport, 5 runs (16 atoms): from 8 s (37 bands, 95 irreducible k-points) to 35 s (37 bands, 1,188 irreducible k-points) on 4 vCPUs (AMD EPYC), summing to 73 s.", "Together these used 8.5 vCPU-hours."]}}